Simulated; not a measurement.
{"reaction": "BiH2Cl → BiH2 + Cl", "what": "Loss of Cl from chlorodihydridobismuth as a radical, in the gas", "about": "Each species is calculated as one uncharged molecule in vacuum, in its lowest form found, whatever its form in a real solid, liquid or vapour. Molecules are chosen to fill series, and some have never been made.", "series": ["Loss of Cl from MH2Cl as a radical, in the gas", "Loss of X from BiH2X as a radical, in the gas", "Loss of Cl from BiClZ2 as a radical, in the gas"], "method": {"program": "The DFT code, in Gaussian basis sets, with all electrons and scalar relativity (X2C).", "structures": "Shapes, conformers and spins were searched with the learned potential OrbMol-v2. The lowest few of each spin were then relaxed in PBE0-D3(BJ), which also gave the harmonic vibrations. That used x2c-TZVPPall on C and H, and the energies' basis on other atoms.", "energies": "Single points on those structures, each with a search for lower electronic states, in x2c-TZVPPall (quadruple zeta from K on) with added diffuse functions, and with no counterpoise correction. Open shells are unrestricted, and so is a singlet where that lowers it. Each species has the spin that is lowest in ωB97M-V, which is the main method. ωB97M(2) is a double hybrid.", "CCSD(T)": "On restricted Hartree–Fock orbitals, in x2c-TZVPPall, plus MP2's change on going to x2c-QZVPPall with added diffuse functions. Hf to Hg instead have cc-pwCVTZ-PP and cc-pwCVQZ-PP, with core potentials. The valence is correlated, with any shells just under it, and the rest is frozen. It isn't extrapolated to a complete basis.", "thermal_terms": "An ideal gas at 1 bar, of rigid rotors with PBE0-D3(BJ)'s unscaled harmonic vibrations. The entropy of modes under about 100 cm⁻¹ is damped by Grimme's formula. Only one conformer counts, so entropies and free energies of floppy molecules are rough. All the methods share these terms, and the spin–orbit shift.", "charges_and_bond_orders": "Intrinsic charges and spin populations come from the DFT code's own form of intrinsic atomic orbitals, and bond orders are Wiberg–Mayer indices in similar orbitals.", "spin_orbit_coupling": "Its shift is that of self-consistent two-component PBE0, in a triple-zeta basis with spin–orbit core potentials on heavy atoms. A light degenerate radical has its first-order lowering instead, and a free F, Cl or Br atom has its hydride's shift plus that lowering (an atom's from the DFT code's built-in PBE atom)."}, "check_against_measurements": "This reaction counts as unchecked, as the check had too few cases like it. On 36 measured main-group bond enthalpies (nearly all to H, halogens or alkyls, and none of them to Ga or In), ωB97M-V is off by a mean of 10 kJ/mol (3.1%), and passes the marks that were set beforehand.", "check_of_the_search": "Of 139 random reactions that were searched again, with 2.5 times the effort and other random starts, 0 of 263 species and 2 of 32 saddles came out over 4 kJ/mol lower. The largest fall in a barrier was 41 kJ/mol (13%). The reaction enthalpies moved by a mean of 0.1 kJ/mol (0.04%). That leaves out 1 whose repeat hadn't ended.", "products_less_reactants": {"enthalpy_at_298_K_kJ_per_mol": {"ωB97M-V": 296.5, "PBE0-D3(BJ)": 299.4, "r²SCAN-D4": 299.2, "ωB97M(2)": 294.6, "CCSD(T)": 288.4}, "agreement": "The 5 values agree on its sign. They span 11 kJ/mol, or 4% of ωB97M-V's.", "its_parts_kJ_per_mol": {"ωB97M-V electronic energy": 312.7, "spin–orbit shift": -11.8, "PBE0-D3(BJ) zero-point energy": -8.7, "heating to 298 K": 4.3}, "PBE0-D3(BJ)_entropy_at_298_K_J_per_mol_K": 120, "ωB97M-V_Gibbs_energy_at_1_bar_kJ_per_mol": {"298 K": 261, "500 K": 236, "700 K": 212}, "D3(BJ)_dispersion's_part_of_PBE0's_value_kJ_per_mol": 4.4}, "the_broken_bond_in_PBE0-D3(BJ)": {"ligand": "Cl", "distances_Å": {"Bi–Cl": 2.449}, "bond_order": 0.83, "relaxed_force_constant_N_per_m": 193, "ligand's_intrinsic_charge_e": -0.42, "ligand's_Bader_charge_e": -0.55, "electronic_energy_to_part_the_unrelaxed_fragments_kJ_per_mol": 315, "their_relaxation_afterwards_kJ_per_mol": {"the rest": 0, "the ligand": 0}}, "ceilings_on_the_rate": {"method": "A rough ceiling, as no path was searched: the equilibrium constant, times the rate at which the two products would rejoin if every collision of hard spheres 5 Å across did so, and at most kT/h. A barrier to rejoining, a change of spin or the need to line up makes the real rate lower, perhaps by powers of ten. It's the forward rate alone, in the high-pressure limit, so a small molecule at a reactor's pressure can be far slower, and a surface far faster. The rates aren't checked against measurements, and an error of 10 kJ/mol changes one 8-fold at 300 °C. The methods share their entropies, whose error can be tenfold too, and isn't in the spread.", "200 °C": {"log10_of_the_rate_per_s": {"ωB97M-V": -16.6, "PBE0-D3(BJ)": -16.9, "r²SCAN-D4": -16.9, "ωB97M(2)": -16.4, "CCSD(T)": -15.7}, "spread_across_methods_in_powers_of_ten": 1.2, "in_ωB97M-V": {"set_by": "the products' parting", "ΔH_kJ_per_mol": 297, "log10_of_the_prefactor_of_exp(−ΔH/RT)_per_s": 16.2}}, "300 °C": {"log10_of_the_rate_per_s": {"ωB97M-V": -10.9, "PBE0-D3(BJ)": -11.2, "r²SCAN-D4": -11.2, "ωB97M(2)": -10.8, "CCSD(T)": -10.2}, "spread_across_methods_in_powers_of_ten": 1.0, "in_ωB97M-V": {"set_by": "the products' parting", "ΔH_kJ_per_mol": 297, "log10_of_the_prefactor_of_exp(−ΔH/RT)_per_s": 16.2}}, "400 °C": {"log10_of_the_rate_per_s": {"ωB97M-V": -6.9, "PBE0-D3(BJ)": -7.2, "r²SCAN-D4": -7.2, "ωB97M(2)": -6.8, "CCSD(T)": -6.3}, "spread_across_methods_in_powers_of_ten": 0.9, "in_ωB97M-V": {"set_by": "the products' parting", "ΔH_kJ_per_mol": 297, "log10_of_the_prefactor_of_exp(−ΔH/RT)_per_s": 16.1}}}, "species": [{"species": "BiH2Cl", "name": "chlorodihydridobismuth", "formula": "H2BiCl", "spin": "singlet", "starts_relaxed": {"by the learned potential": 16, "by DFT, until clearly higher": 3}, "in_PBE0-D3(BJ)": {"bonds_to_the_centre": [{"ligand": "H", "count": 2, "distances_Å": {"Bi–H": 1.791}, "bond_order": 0.97, "relaxed_force_constant_N_per_m": 196, "ligand's_intrinsic_charge_e": -0.1}, {"ligand": "Cl", "count": 1, "distances_Å": {"Bi–Cl": 2.449}, "bond_order": 0.83, "relaxed_force_constant_N_per_m": 193, "ligand's_intrinsic_charge_e": -0.42}], "angles_degrees": {"Cl–Bi–H": [94], "H–Bi–H": [90]}, "centre's_charge_e": {"intrinsic": 0.62, "Bader": 1.1}, "dipole_moment_D": 3.27, "highest_filled_level_eV": -7.85, "orbital_gap_eV": 5.92, "zero_point_energy_kJ_per_mol": 35.1, "entropy_at_298_K_J_per_mol_K": 288, "strongest_harmonic_infrared_bands_[cm⁻¹,km/mol]": [[329, 42], [571, 28], [772, 21], [1824, 426]], "atoms_Å": "Bi 0.000 0.000 0.000; H 1.565 -0.790 -0.367; H 0.872 1.511 0.406; Cl -0.043 -0.790 2.318"}}, {"species": "BiH2", "name": "bismuth dihydride", "formula": "H2Bi", "spin": "doublet", "⟨S²⟩_in_ωB97M-V": 0.753, "starts_relaxed": {"by the learned potential": 8, "by DFT, until clearly higher": 3}, "in_PBE0-D3(BJ)": {"bonds_to_the_centre": [{"ligand": "H", "count": 2, "distances_Å": {"Bi–H": 1.788}, "bond_order": 0.99, "relaxed_force_constant_N_per_m": 197, "ligand's_intrinsic_charge_e": -0.09}], "angles_degrees": {"H–Bi–H": [90]}, "centre's_charge_e": {"intrinsic": 0.19, "Bader": 0.57}, "centre's_intrinsic_spin_population": 1.06, "dipole_moment_D": 0.89, "highest_filled_level_eV": -6.08, "orbital_gap_eV": 3.09, "zero_point_energy_kJ_per_mol": 26.5, "entropy_at_298_K_J_per_mol_K": 243, "strongest_harmonic_infrared_bands_[cm⁻¹,km/mol]": [[773, 23], [1827, 461]], "atoms_Å": "Bi 0.000 0.000 0.000; H -1.733 -0.134 -0.418; H 0.311 -1.560 -0.816"}}, {"species": "Cl", "name": "chlorine atom", "formula": "Cl", "smiles": "[Cl]", "spin": "doublet", "⟨S²⟩_in_ωB97M-V": 0.752}], "run_times": ["search over shapes, conformers and spins, with the learned potential OrbMol-v2, 2 runs (3 to 4 atoms): 12 to 25 s each on 4 vCPUs (AMD EPYC).", "PBE0-D3(BJ) relaxations and vibrations, in the DFT code, 3 runs (1 to 4 atoms): 5 to 121 s each on 4 vCPUs (AMD EPYC, Intel Xeon).", "single points in four functionals, with PBE0's charges and bond orders, in the DFT code, 3 runs (1 to 4 atoms): 7 to 42 s each on 4 vCPUs (AMD EPYC, Intel Xeon).", "PBE0 single points without and with spin–orbit coupling, in the DFT code, 3 runs (2 to 4 atoms): 3 to 6 s each on 4 vCPUs (AMD EPYC).", "CCSD(T) in a triple-zeta basis, and MP2 in a quadruple-zeta one, in the DFT code (4 atoms): 14 s on 8 vCPUs (AMD EPYC).", "CCSD(T) in a triple-zeta basis, and MP2 in a quadruple-zeta one, in the DFT code, 2 runs (1 to 3 atoms): 4 to 8 s each on 4 vCPUs (AMD EPYC).", "PBE0-D3(BJ) single points of the two unrelaxed fragments, in the DFT code (3 atoms): 7 s on 4 vCPUs (AMD EPYC)."]}